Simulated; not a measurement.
{"formula": "Na3RhO4", "space_group": "P2/c", "property": "relaxed structure and formation energy", "method": {"name": "r²SCAN", "program": "dft", "known_error": "On oxides and halides in our tests, it missed measured formation enthalpies by 0.07 eV per atom and volumes by 1% on average. Its competing phases and elements may have used any of our builds. Put on one zero, their energies agreed within 0.13 meV per atom in nine of ten, but about one magnetic run in fifty ended in another state."}, "notes": ["A learned potential took the relaxation's first steps, and DFT finished it. No distortion of lower symmetry was looked for, except any that an order of spins or orbitals brings, so the crystal may be unstable against one.", "The hull is built from a list of measured and predicted phases of these elements, in the same method. Most of those were relaxed by a learned potential and then loosely by DFT, which in a few left the potential's cell as it was.", "In our tests the cohesive energies of 22 transition metals missed by 0.4 eV per atom on average, and a compound carries its elements' errors in proportion.", "A label such as Na1 counts that element's sites, in the structure's order.", "The formation energy is relative to bcc Na, fcc Rh and O₂ molecules.", "Without a U, r²SCAN can turn an insulating oxide or halide with moments into a metal.", "The calculation leaves out spin–orbit coupling, which is strong on Rh, and can change or remove the moments, and with them the order and any gap.", "r²SCAN can give a metal moments that are too large, or that the real one lacks, and can choose the wrong order."], "caution": "Some of these results are doubtful; see the notes after them.", "structure": {"cell": {"a": 5.653, "b": 6.425, "c": 5.38, "beta": 109.76}, "sites": [["Na", "2e", 0, 0.1189, 0.25], ["Na", "2e", 0, 0.619, 0.25], ["Na", "2f", 0.5, 0.3809, 0.25], ["Rh", "2f", 0.5, 0.8729, 0.25], ["O", "4g", 0.2765, 0.3324, 0.5381], ["O", "4g", 0.3045, 0.1007, 0.9971]], "relaxed_in": "r²SCAN", "before_relaxation": {"source": "a calculated one from the Alexandria database", "space_group": "P2/c", "cell": {"a": 5.754, "b": 6.547, "c": 5.477, "beta": 109.82}, "sites": [["Na", "2e", 0, 0.1197, 0.25], ["Na", "2e", 0, 0.6209, 0.25], ["Na", "2f", 0.5, 0.3805, 0.25], ["Rh", "2f", 0.5, 0.8733, 0.25], ["O", "4g", 0.2756, 0.3326, 0.5387], ["O", "4g", 0.3049, 0.1, 0.9959]]}}, "values": {"formation_energy_eV_per_atom": -1.382, "energy_above_hull_meV_per_atom": 18, "cohesive_energy_eV_per_atom": 3.89, "band_gap_eV": 0.0, "states_at_fermi_level_per_eV_per_atom": 0.21, "unenhanced_sommerfeld_coefficient_mJ_per_K2_per_mol_of_atoms": 0.49, "density_g_per_cm3": 4.26, "volume_Å3_per_atom": 11.49, "magnetic_order": "antiferromagnetic", "kind_of_order_is_decided_in_this_method": false, "net_moment_μB_per_formula_unit": 0.0, "dimensions_of_bonding": 3, "is_polar": false, "nearest_neighbours_Å": {"Rh–O": 1.91, "Na–O": 2.25}, "neighbours": {"Na1": "6 O (2 at 2.26, 2 at 2.27 and 2 at 2.53 Å) [NaO₆ octahedron, uneven bonds, angles 76 to 105°]", "Na2": "6 O (2 at 2.25, 2 at 2.53 and 2 at 2.57 Å, the nearest two 164° apart) [NaO₆ octahedron, uneven bonds, angles 73 to 100°]", "Na3": "6 O (2 at 2.30, 2 at 2.31 and 2 at 2.33 Å) [NaO₆ octahedron, angles 74 to 105°]", "Rh": "6 O (2 at 1.91, 2 at 2.00 and 2 at 2.05 Å) [RhO₆ octahedron, angles 78 to 95°]", "O1": "1 Rh at 1.91 Å and 5 Na at 2.25 to 2.57 Å", "O2": "2 Rh at 2.00 and 2.05 Å (102° apart) and 4 Na (1 at 2.27, 1 at 2.30 and 2 at 2.53 Å)"}, "shortest_distances_of_other_pairs_Å": {"Na–Na": 3.09, "Na–Rh": 3.15, "Rh–Rh": 3.15}, "lowest_mixture_of_other_formulas": [{"formula": "Na2RhO3", "space_group": "C2/m", "share_of_atoms": 0.75, "formation_energy_eV_per_atom": -1.408, "structure_is_by_analogy": true}, {"formula": "Na2O2", "space_group": "P-62m", "share_of_atoms": 0.25, "formation_energy_eV_per_atom": -1.196, "structure_is_from": "the Materials Project"}], "energy_above_that_mixture_meV_per_atom": -26}, "notes_on_the_results": {"notes": ["The states at the Fermi level are averaged over about 0.1 eV. Its bands overlap so little that this average may be what gives it most of them, so they and the Sommerfeld coefficient are only rough.", "Through its 6 O, Na1 shares edges with 8 Na and 4 Rh, and corners with 4 Na (Na–O–Na 161 to 164°) and 2 Rh. Through its 6 O, Na2 shares edges with 10 Na and 2 Rh, and corners with 2 Na (Na–O–Na 161°) and 4 Rh. Through its 6 O, Na3 shares edges with 8 Na and 4 Rh, and corners with 6 Na (Na–O–Na 161 to 164°). Through its 6 O, Rh shares edges with 10 Na and 2 Rh, and corners with 6 Na.", "The crystal lies 18 meV per atom above another structure of this formula, one from our own calculations in space group C2/m. That structure has a formation energy of −1.400 eV per atom and 11.3 Å³ per atom, and is listed with 8 atoms in its primitive cell. On its own mesh of k-points, that structure's gap is 0.9 eV in r²SCAN (a full calculation may find another magnetic order, and a gap that differs by about 1 eV).", "The relaxed crystal is itself among the listed phases, one from Alexandria.", "The magnetic order is undecided, since the lowest states are too close to rank with confidence.", "It has no gap, as the valence and conduction bands overlap, by at least 0.11 eV."]}, "run_times": {"relaxation_and_ground_state": ["The learned potential PET-MAD, first guess at the structure, which DFT may not use (16 atoms): 14 s on 4 vCPUs (Intel Xeon).", "r²SCAN single point, 2 runs (16 atoms): 14 s (144 k-points, light settings) and 24 s (48 k-points, spin-polarised) on 4 vCPUs (Intel Xeon).", "r²SCAN single point, 19 runs (spin-polarised): from 10 s (16 atoms, 160 k-points, light settings) to 83 s (32 atoms, 240 k-points) on 16 vCPUs, summing to 8.4 min.", "r²SCAN relaxation (16 atoms, 192 k-points, spin-polarised, 5 steps): 30 s on 16 vCPUs (Intel Xeon).", "r²SCAN single point with band energies, 3 runs (32 atoms, 240 k-points, spin-polarised): from 40 s (bands at 15 k-points) to 2.9 min (bands at 204 k-points) on 16 vCPUs (Intel Xeon), summing to 5.2 min.", "Together these used 3.8 vCPU-hours."]}}